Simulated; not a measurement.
{"formula": "Mg8Bi", "space_group": "I4/mmm", "property": "relaxed structure and formation energy", "method": {"name": "r²SCAN", "program": "our DFT code", "known_error": "On alloys and other crystals with few anions or none in our tests, it missed measured formation enthalpies by 0.05 eV per atom and volumes by 1.5% on average. Its competing phases and elements may have used any of our builds. Put on one zero, their energies agreed within 0.13 meV per atom in nine of ten, but about one magnetic run in fifty ended in another state."}, "notes": ["A learned potential took the relaxation's first steps, and DFT finished it. No distortion of lower symmetry was looked for, except any that an order of spins or orbitals brings, so the crystal may be unstable against one.", "The values with spin–orbit coupling rest on a further run, with no atom moved. All the others leave it out. In our tests on six compounds, our DFT code and VASP differed by 0.01 eV per atom on average in the coupling's effect on the formation energy.", "The hull is built from a list of measured and predicted phases of these elements, in the same method. Most of those were relaxed by a learned potential and then loosely by DFT, which in a few left the potential's cell as it was.", "Without spin–orbit coupling, which lowers free atoms of Tl, Pb, Bi and Po, the cohesive energy is too high.", "The states at the Fermi level are averaged over about 0.1 eV.", "A label such as Mg1 counts that element's sites, in the structure's order.", "The formation energy is relative to hcp Mg and rhombohedral Bi.", "Our list of phases has no other structure of this formula, so none was compared."], "values": {"formation_energy_eV_per_atom": -0.029, "energy_above_hull_meV_per_atom": 61, "cohesive_energy_eV_per_atom": 1.8, "band_gap_eV": 0.0, "states_at_fermi_level_per_eV_per_atom": 0.39, "unenhanced_sommerfeld_coefficient_mJ_per_K2_per_mol_of_atoms": 0.92, "density_g_per_cm3": 3.18, "volume_Å3_per_atom": 23.42, "magnetic_order": "none", "formation_energy_with_spin_orbit_eV_per_atom": -0.019, "band_gap_with_spin_orbit_eV": 0.0, "states_at_fermi_level_with_spin_orbit_per_eV_per_atom": 0.39, "dimensions_of_bonding": 3, "is_polar": false, "nearest_neighbours_Å": {"Mg–Mg": 3.11, "Mg–Bi": 3.23}, "neighbours": {"Mg1": "10 Mg at 3.11 to 3.34 Å and 2 Bi at 3.23 Å [cuboctahedron]", "Mg2": "11 Mg at 3.16 to 3.22 Å and 1 Bi at 3.29 Å [cuboctahedron]", "Bi": "12 Mg (8 at 3.23 and 4 at 3.29 Å) [cuboctahedron]"}, "lowest_mixture_of_other_formulas": [{"formula": "Mg", "share_of_atoms": 0.722}, {"formula": "Mg3Bi2", "space_group": "Ia-3", "share_of_atoms": 0.278, "formation_energy_eV_per_atom": -0.324, "structure_is_from": "the Materials Project"}], "energy_above_that_mixture_meV_per_atom": 61}, "structure": {"cell": {"a": 9.771, "c": 4.417}, "sites": [["Mg", "8h", 0.3293, 0.3293, 0], ["Mg", "8i", 0.3367, 0, 0], ["Bi", "2a", 0, 0, 0]], "relaxed_in": "r²SCAN", "before_relaxation": {"source": "a calculated one from the Alexandria database", "space_group": "I4/mmm", "cell": {"a": 9.755, "c": 4.535}, "sites": [["Mg", "8h", 0.3286, 0.3286, 0], ["Mg", "8i", 0.3381, 0, 0], ["Bi", "2a", 0, 0, 0]]}}, "notes_on_the_results": {"notes": ["The relaxed crystal is itself among the listed phases, one from Alexandria.", "No moments survive from a start with parallel spins. The first, coarse run had moments, which died in the relaxation."]}, "run_times": {"relaxation_and_ground_state": ["The learned potential PET-MAD, first guess at the structure, which DFT may not use (9 atoms): 16 s on 4 vCPUs (AMD EPYC).", "Our DFT code, r²SCAN single point, 4 runs (9 atoms): from 7 s (160 k-points, light settings) to 14 s (648 k-points) on 4 vCPUs (AMD EPYC), summing to 44 s.", "Our DFT code, r²SCAN relaxation, 3 runs (9 atoms, 5 steps): from 11 s (180 k-points, spin-polarised) to 15 s (648 k-points) on 16 vCPUs (AMD EPYC), summing to 38 s.", "Our DFT code, r²SCAN single point with band energies (9 atoms, 192 k-points, bands at 129 k-points): 5 s on 16 vCPUs (AMD EPYC).", "Our DFT code, r²SCAN single point with density of states (9 atoms, 81 k-points, 648-point k-mesh for the density of states): 12 s on 4 vCPUs (AMD EPYC).", "Our DFT code, r²SCAN+SOC single point with density of states (9 atoms, 81 k-points, 648-point k-mesh for the density of states): 10 s on 16 vCPUs (AMD EPYC).", "Together these used 19 vCPU-minutes."]}}